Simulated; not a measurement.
{"formula": "Sc3Zn2Al4", "space_group": "C2/m", "property": "relaxed structure and formation energy", "method": {"name": "r²SCAN", "program": "dft", "known_error": "On alloys and other crystals with few anions or none in our tests, it missed measured formation enthalpies by 0.05 eV per atom and volumes by 1.5% on average. Its competing phases and elements may have used any of our builds. Put on one zero, their energies agreed within 0.13 meV per atom in nine of ten, but about one magnetic run in fifty ended in another state."}, "notes": ["A learned potential took the relaxation's first steps, and DFT finished it. No distortion of lower symmetry was looked for, except any that an order of spins or orbitals brings, so the crystal may be unstable against one.", "The hull is built from a list of measured and predicted phases of these elements, in the same method. Most of those were relaxed by a learned potential and then loosely by DFT, which in a few left the potential's cell as it was.", "In our tests the cohesive energies of 22 transition metals missed by 0.4 eV per atom on average, and a compound carries its elements' errors in proportion.", "The states at the Fermi level are averaged over about 0.1 eV.", "A label such as Sc1 counts that element's sites, in the structure's order.", "The formation energy is relative to hcp Sc (ferromagnetic in r²SCAN, unlike the real metal; the moments lower that metal by about 40 meV per Sc atom), hcp Zn and fcc Al.", "Our list of phases has no other structure of this formula, so none was compared."], "values": {"formation_energy_eV_per_atom": -0.491, "energy_above_hull_meV_per_atom": 12, "cohesive_energy_eV_per_atom": 3.76, "band_gap_eV": 0.0, "states_at_fermi_level_per_eV_per_atom": 0.47, "unenhanced_sommerfeld_coefficient_mJ_per_K2_per_mol_of_atoms": 1.1, "density_g_per_cm3": 3.86, "volume_Å3_per_atom": 17.88, "magnetic_order": "none", "dimensions_of_bonding": 3, "is_polar": false, "nearest_neighbours_Å": {"Zn–Al": 2.51, "Sc–Al": 2.96}, "neighbours": {"Sc1": "8 Al (2 at 2.96 and 6 at 3.01 Å), 4 Zn at 3.01 Å and 2 Sc at 3.22 Å", "Sc2": "8 Al at 2.96 to 3.06 Å, 4 Zn (1 at 2.98 and 3 at 3.00 Å) and 2 Sc at 3.20 and 3.22 Å", "Zn": "5 Al (3 at 2.51 to 2.52 and 2 at 3.24 to 3.27 Å) and 6 Sc (1 at 2.98, 3 at 3.00 and 2 at 3.01 Å)", "Al1": "3 Zn (2 at 2.52 and 1 at 3.24 Å), 2 Al at 2.59 and 3.13 Å and 6 Sc at 2.96 to 3.03 Å", "Al2": "1 Zn at 2.51 Å, 3 Al (2 at 2.57 and 1 at 3.13 Å) and 6 Sc (2 at 2.96, 3 at 3.01 and 1 at 3.06 Å)"}, "lowest_mixture_of_other_formulas": [{"formula": "ScZnAl", "space_group": "P6_3mc", "share_of_atoms": 0.667, "formation_energy_eV_per_atom": -0.489, "structure_is_from": "our own calculations"}, {"formula": "ScAl2", "space_group": "Fd-3m", "share_of_atoms": 0.333, "formation_energy_eV_per_atom": -0.53, "structure_is_from": "the Materials Project"}], "energy_above_that_mixture_meV_per_atom": 12}, "structure": {"cell": {"a": 9.961, "b": 4.389, "c": 8.256, "beta": 116.92}, "sites": [["Sc", "2a", 0, 0, 0], ["Sc", "4i", 0.3338, 0, 0.334], ["Zn", "4i", 0.3886, 0, 0.7205], ["Al", "4i", 0.0527, 0, 0.3827], ["Al", "4i", 0.2746, 0, 0.9365]], "relaxed_in": "r²SCAN", "before_relaxation": {"source": "a calculated one from the Alexandria database", "space_group": "C2/m", "cell": {"a": 10.009, "b": 4.404, "c": 8.32, "beta": 117.2}, "sites": [["Sc", "2a", 0, 0, 0], ["Sc", "4i", 0.3337, 0, 0.3337], ["Zn", "4i", 0.3882, 0, 0.7206], ["Al", "4i", 0.0528, 0, 0.3836], ["Al", "4i", 0.2747, 0, 0.9367]]}}, "notes_on_the_results": {"notes": ["The relaxed crystal is itself among the listed phases, one from Alexandria.", "No lower state came from starting with parallel or opposed spins."]}, "run_times": {"relaxation_and_ground_state": ["The learned potential PET-MAD, first guess at the structure, which DFT may not use (9 atoms): 14 s on 4 vCPUs (AMD EPYC).", "r²SCAN single point, 3 runs (9 atoms): from 11 s (240 k-points, light settings) to 15 s (60 k-points, spin-polarised) on 4 vCPUs (AMD EPYC), summing to 37 s.", "r²SCAN single point, 9 runs: from 7 s (9 atoms, 240 k-points, spin-polarised, light settings) to 11 s (18 atoms, 120 k-points, spin-polarised, light settings) on 16 vCPUs (AMD EPYC), summing to 81 s.", "r²SCAN relaxation, 2 runs (9 atoms): 11 s (240 k-points, 6 steps) and 13 s (576 k-points, 3 steps) on 16 vCPUs (AMD EPYC).", "r²SCAN single point with band energies (9 atoms, 288 k-points, bands at 414 k-points): 11 s on 16 vCPUs (AMD EPYC).", "Together these used 34 vCPU-minutes."]}}